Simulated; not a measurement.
{"formula": "Sc3In3HfSe8", "space_group": "R-3m", "property": "effective masses", "method": {"name": "r²SCAN+rVV10 without spin–orbit coupling or phonons, as the bare bands' conductivity masses, averaged over each edge's carriers at 300 K", "program": "The DFT code and BoltzTraP2 26.3.1", "known_error": "Our tests don't cover masses that fail their checks, or that are from a gap under 0.1 eV."}, "caution": "Some of these results are doubtful; see the notes after them.", "structure": {"cell": {"a": 7.708, "c": 22.849}, "sites": [["Sc", "9d", 0.5, 0, 0.5], ["In", "9e", 0.5, 0, 0], ["Hf", "3b", 0, 0, 0.5], ["Se", "6c", 0, 0, 0.2334], ["Se", "18h", 0.165, 0.835, 0.5673]], "relaxed_in": "r²SCAN+rVV10", "starting_structure": "a calculated one from the Alexandria database"}, "values": {"electron_mass_mₑ": null, "hole_mass_mₑ": null}, "ground_state": {"method": "r²SCAN+rVV10", "program": "dft", "energy_above_hull_meV_per_atom": 27, "magnetic_order": "none"}, "notes_on_the_results": {"notes": ["Carrier masses, by BoltzTraP2 on the DFT code's bands in r²SCAN+rVV10 without spin–orbit coupling, whose gap is 0.07 eV. They are averaged over the carriers in all of a band edge's valleys at 300 K, with one relaxation time. Below, k is in the reciprocal axes of the conventional cell. The figures in these notes are only a guide, and aren't given as values.", "Electrons, whose edge lies at a point near k = (0, 0, 0.9): 0.50 mₑ in the ab plane and 9.25 along c, with a harmonic mean of 0.73. Their band comes within 0.02 eV of that edge at the zone-boundary point k = (0, 0, 1.5), where the gap counts as direct. Their density-of-states mass, with all bands and valleys, is 1.49 mₑ. At the edge's own wavevector, the next band lies 0.28 eV higher. Among the states within 0.1 eV of the edge, that vertical distance falls to about 0.12 eV.", "Holes, whose edge lies at the zone-boundary point k = (0, 0, 1.5): 0.43 mₑ in the ab plane and 0.11 along c, with a harmonic mean of 0.22. Their density-of-states mass, with all bands and valleys, is 0.26 mₑ. At the edge's own wavevector, the next band lies 1.06 eV lower. Among the states within 0.1 eV of the edge, that vertical distance falls to about 0.99 eV.", "With a gap under 0.1 eV the masses are unsure, since a slight error in the levels could close it, or change a light mass greatly.", "The remaining notes are on the crystal's structure and ground state.", "In r²SCAN+rVV10, a gap as narrow as this crystal's is often half the real one, or less."]}, "run_times": {"this_property": ["r²SCAN+rVV10 single point with band energies, 6 runs (15 atoms, 4×4×4 k-mesh): from 9 s (bands at 24 k-points) to 39 s (bands at 320 k-points) on 16 vCPUs (AMD EPYC), summing to 2.4 min.", "BoltzTraP2, band interpolation and Boltzmann transport (15 atoms, 5 bands, 273 irreducible k-points): 15 s on 4 vCPUs (AMD EPYC).", "Together these used 39 vCPU-minutes."]}}